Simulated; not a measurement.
{"formula": "BiMn2O5", "space_group": "Pbam", "property": "relaxed structure and ground state", "method": {"name": "HSEsol", "program": "dft", "in_general": "The crystal is relaxed with density functional theory in a plane-wave PAW code, using HSEsol, a hybrid of PBEsol with a quarter of exact exchange at short range, with spin. DFT starts from a learned potential's guess (PET-MAD or PET-OMat) where that lies near the starting structure, and from the starting structure too where the guess goes far. A few collinear magnetic orders are tried wherever a moment survives, and the relaxation keeps the starting symmetry unless such an order lowers it. All this is at 0 K, for perfectly ordered crystals, without zero-point energy, spin–orbit coupling, a Hubbard U or long-range dispersion forces. Here r²SCAN relaxes each crystal first and searches its magnetic orders. HSEsol then relaxes it again on a coarser k-mesh, and its energy is corrected to the usual mesh by the change that r²SCAN shows between the two. In HSE06, where we tested it, that leaves an error of about 2 meV per atom in an insulator, and up to 20 in a metal. Where both functionals give a crystal no moments and a gap of over 0.15 eV, and r²SCAN shows that the coarser mesh displaces its structure, that is corrected in the same way.", "caveats": ["Spin–orbit coupling, which is left out, may narrow this gap. In our tests on 266 insulators with bismuth, pooled over methods from PBE and r²SCAN to hybrids and G₀W₀, it took 0.45 eV off the gap in the median, and up to 1.7.", "HSEsol keeps HSE06's screening length, which HSE06's authors chose partly by its agreement with 13 solids' measured band gaps, and this crystal may have been among them."]}, "caution": "Some of these results are doubtful; see the notes after them.", "structure": {"cell": {"a": 7.486, "b": 8.465, "c": 5.68}, "sites": [["Bi", "4g", 0.1585, 0.3342, 0], ["Mn", "4e", 0, 0, 0.2597], ["Mn", "4h", 0.0925, 0.6494, 0.5], ["O", "4f", 0, 0.5, 0.2851], ["O", "4g", 0.1533, 0.0544, 0], ["O", "4h", 0.1435, 0.0723, 0.5], ["O", "8i", 0.1111, 0.8008, 0.254]], "relaxed_in": "HSEsol", "starting_structure": "a measured one from the Crystallography Open Database", "before_relaxation": {"space_group": "Pbam", "cell": {"a": 7.54, "b": 8.534, "c": 5.766}, "sites": [["Bi", "4g", 0.1597, 0.3357, 0], ["Mn", "4e", 0, 0, 0.262], ["Mn", "4h", 0.093, 0.646, 0.5], ["O", "4f", 0, 0.5, 0.281], ["O", "4g", 0.147, 0.075, 0], ["O", "4h", 0.147, 0.082, 0.5], ["O", "8i", 0.114, 0.824, 0.25]]}}, "values": {"volume_Å3_per_atom": 11.25, "density_g_per_cm3": 7.36, "formation_energy_eV_per_atom": -1.719, "band_gap_eV": 2.88, "least_direct_gap_eV": 2.9, "magnetic_order": "antiferromagnetic", "net_spin_moment_μB_per_formula_unit": 0.0, "largest_atomic_spin_moment_μB": 3.23}, "measured": ["Measured at an unlisted temperature: a = 7.540 Å, b = 8.534 Å and c = 5.766 Å (Niizeki and Wachi, Zeitschrift für Kristallographie 127, 173, 1968; COD 9008146). The relaxed volume is 3.0% smaller. In the measured cell, the relaxed fractional coordinates put every atom within 0.21 Å of its measured place."], "notes_on_the_results": {"notes": ["Relaxed BiMn₂O₅: space group Pbam, 32 atoms in the primitive cell, 11.25 Å³ per atom, 7.36 g/cm³", "Neighbours: Bi has 8 O at 2.27 to 2.73 Å. Mn1 has 6 O (2 at 1.84, 2 at 1.88 and 2 at 1.92 Å) [MnO₆ octahedron, angles 80 to 98°]. Mn2 has 5 O (2 at 1.89, 2 at 1.90 and 1 at 2.08 Å) [MnO₅ square pyramid]. O1 and O2 have 2 Mn at 1.89 to 1.92 Å (99 to 100° apart) and 2 Bi at 2.34 to 2.45 Å. O3 has 3 Mn (2 at 1.84 and 1 at 2.08 Å, the nearest two 96° apart). O4 has 2 Mn at 1.88 and 1.90 Å (124° apart) and 2 Bi at 2.27 and 2.73 Å. The shortest Mn–Mn distance is 2.73 Å, Bi–Mn 3.27 Å and Bi–Bi 3.68 Å.", "DFT ends in this structure both from the starting structure and from a learned potential's guess. Those two relaxations were in r²SCAN, from whose result HSEsol went on.", "Formation energy: −1.719 eV per atom, from rhombohedral Bi (space group R-3m), antiferromagnetic δ-Mn (space group Im-3m, not its usual form) and O₂ molecules.", "Magnetism: antiferromagnetic, with no net moment. Spins are parallel out to 2.73 Å, and opposed in all of the Mn2–Mn2 pairs at 2.88 Å and in all of the Mn1–Mn1 pairs at 2.95 Å. The moments within atomic spheres, whose radii are about 0.4 of each atom's shortest bond and so grow with it, are Mn1 ±2.49, Mn2 ±3.23 μB. r²SCAN searched the magnetic orders from 45 collinear starts, and its best with opposed spins was then relaxed in HSEsol, as were parallel spins. In HSEsol it lies 17.2 meV per Mn below them. In r²SCAN itself, the best order with opposed spins lies 25 meV per Mn below parallel spins.", "This order shifts atoms by up to 0.01 Å, which is averaged out in the structure above.", "r²SCAN had relaxed the crystal to 11.55 Å³ per atom.", "Band gap (HSEsol): 2.88 eV, indirect. The least direct gap is 2.90 eV. That is in the zone of the magnetic cell, which is twice as large as the crystal's primitive cell and folds its bands. Spin–orbit coupling, which is left out, may narrow this gap. In our tests on 266 insulators with bismuth, pooled over methods from PBE and r²SCAN to hybrids and G₀W₀, it took 0.45 eV off the gap in the median, and up to 1.7. On this structure r²SCAN's gap is 1.70 eV, and its least direct gap is 1.71 eV."]}, "run_times": {"this_calculation": ["The learned potential PET-OMat, first guess at the structure, which DFT may not use (32 atoms): 13 s on 4 vCPUs (AMD EPYC).", "r²SCAN single point, 20 runs (spin-polarised): from 16 s (32 atoms, 12 k-points) to 9.4 min (64 atoms, 64 k-points) on 4 vCPUs, summing to 28 min.", "r²SCAN single point, 40 runs (spin-polarised): from 6 s (32 atoms, 36 k-points, light settings) to 81 s (32 atoms, 120 k-points) on 16 vCPUs, summing to 17 min.", "r²SCAN single point (64 atoms, 64 k-points, spin-polarised): 4 s on one H100 GPU.", "r²SCAN relaxation, 2 runs (32 atoms, spin-polarised, 7 steps): 18 s (24 k-points) and 21 s (48 k-points) on 16 vCPUs (AMD EPYC).", "r²SCAN relaxation, 4 runs (spin-polarised): from 77 s (32 atoms, 24 k-points, 7 steps) to 2.3 min (32 atoms, 24 k-points, 6 steps) on 4 vCPUs (Intel Xeon), summing to 7.9 min.", "r²SCAN relaxation (64 atoms, 18 k-points, spin-polarised, 8 steps): 5 s on one H100 GPU.", "HSEsol single point, 2 runs (64 atoms, 6 k-points, spin-polarised): 10 to 11 min each on 32 vCPUs.", "HSEsol single point, 2 runs (32 atoms, 12 k-points, spin-polarised): 3.5 min each on 16 vCPUs (AMD EPYC).", "PBEsol+U single point, 8 runs (spin-polarised): from 11 s to 18 s (both of those: 32 atoms, 8 k-points) on 4 vCPUs (AMD EPYC), summing to 2.1 min.", "PBEsol+U search for the lowest filling of the orbitals, 2 runs (spin-polarised, light settings): 22 s (32 atoms, 8 k-points) and 57 s (64 atoms, 4 k-points) on 4 vCPUs (AMD EPYC).", "HSEsol relaxation (64 atoms, 6 k-points, spin-polarised, 7 steps): 28 min on 32 vCPUs (AMD EPYC).", "HSEsol relaxation (32 atoms, 12 k-points, spin-polarised, 7 steps): 14 min on 16 vCPUs (AMD EPYC).", "r²SCAN single point with band energies, 3 runs (64 atoms, 75 k-points, spin-polarised): from 2.0 min (bands at 27 k-points) to 3.2 min (bands at 28 k-points) on 16 vCPUs, summing to 7.7 min.", "HSEsol single point with band energies (64 atoms, 8 k-points, bands at 2 k-points, spin-polarised): 12 min on 32 vCPUs (AMD EPYC).", "Together these used 47 vCPU-hours and 9 s of an H100."]}}